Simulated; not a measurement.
{"formula": "Rb3Sr2NpTe6", "space_group": "C2/m", "property": "relaxed structure and formation energy", "method": {"name": "r²SCAN+rVV10", "program": "dft", "known_error": "On compounds of Pa to Cm in our tests, with or without rVV10, it missed over 50 measured formation enthalpies by 0.07 to 0.08 eV per atom and 147 volumes by 2.2% on average."}, "notes": ["A learned potential took the relaxation's first steps, and DFT finished it. No distortion of lower symmetry was looked for, except any that an order of spins or orbitals brings, so the crystal may be unstable against one.", "The hull is built from a list of measured and predicted phases of these elements, in the same method. Most of those were relaxed by a learned potential and then loosely by DFT, which in a few left the potential's cell as it was.", "In our tests the cohesive energies of Th to Cm missed by up to 1 eV per atom.", "A label such as Rb1 counts that element's sites, in the structure's order.", "The formation energy is relative to bcc Rb, fcc Sr (ferromagnetic in r²SCAN+rVV10, unlike the real metal; the moments lower that metal by about 8 meV per Sr atom), α-Np and trigonal Te.", "Our list of phases has no other structure of this formula, so none was compared.", "A partly filled 5f shell has several states in r²SCAN, and a calculation can end in one that is up to 0.1 eV per atom above the lowest, with another gap and another ranking of the magnetic orders.", "The moments on neptunium are the spins alone, without the orbital moment, which opposes the spin and is usually as large or larger. The real moments on neptunium, and their order, may be quite different, or they may vanish.", "Neptunium has no stable isotope, so this crystal is radioactive.", "r²SCAN+rVV10 can choose the wrong magnetic order, or give one to a crystal that really has none."], "caution": "Some of these results are doubtful; see the notes after them.", "values": {"formation_energy_eV_per_atom": -1.435, "energy_above_hull_meV_per_atom": 67, "cohesive_energy_eV_per_atom": 3.63, "band_gap_eV": 0.41, "gap_is_direct": false, "least_direct_gap_eV": 0.42, "density_g_per_cm3": 4.97, "volume_Å3_per_atom": 39.92, "magnetic_order": "antiferromagnetic", "kind_of_order_is_decided_in_this_method": true, "net_moment_μB_per_formula_unit": 0.0, "dimensions_of_bonding": 3, "is_polar": false, "nearest_neighbours_Å": {"Np–Te": 3.05, "Sr–Te": 3.32, "Rb–Te": 3.59}, "neighbours": {"Rb1": "6 Te (4 at 3.59 and 2 at 3.81 Å) [RbTe₆ octahedron, angles 74 to 106°]", "Rb2": "6 Te (2 at 3.59, 2 at 3.64 and 2 at 3.73 Å) [RbTe₆ octahedron, angles 73 to 103°]", "Sr": "6 Te (4 at 3.32 and 2 at 3.33 Å) [SrTe₆ octahedron, angles 81 to 95°]", "Np": "6 Te at 3.05 Å [NpTe₆ octahedron]", "Te1": "1 Np at 3.05 Å, 2 Sr at 3.33 Å and 3 Rb (2 at 3.64 and 1 at 3.81 Å)", "Te2": "1 Np at 3.05 Å, 2 Sr at 3.32 Å and 3 Rb (2 at 3.59 and 1 at 3.73 Å)"}, "lowest_mixture_of_other_formulas": [{"formula": "Rb2Te2", "space_group": "Pbam", "share_of_atoms": 0.333, "formation_energy_eV_per_atom": -1.033, "structure_is_from": "the Materials Project"}, {"formula": "SrTe", "space_group": "Fm-3m", "share_of_atoms": 0.333, "formation_energy_eV_per_atom": -2.04, "structure_is_from": "the Materials Project"}, {"formula": "RbNpTe2", "space_group": "R-3m", "share_of_atoms": 0.333, "formation_energy_eV_per_atom": -1.432, "structure_is_from": "Alexandria"}], "energy_above_that_mixture_meV_per_atom": 67}, "structure": {"cell": {"a": 8.078, "b": 13.955, "c": 8.911, "beta": 107.5}, "sites": [["Rb", "2a", 0, 0, 0], ["Rb", "4g", 0, 0.3246, 0], ["Sr", "4h", 0, 0.1654, 0.5], ["Np", "2d", 0, 0.5, 0.5], ["Te", "4i", 0.2664, 0, 0.7123], ["Te", "8j", 0.2223, 0.3461, 0.7086]], "relaxed_in": "r²SCAN+rVV10", "before_relaxation": {"source": "a calculated one from the Alexandria database", "space_group": "C2/m", "cell": {"a": 8.217, "b": 14.224, "c": 8.934, "beta": 107.93}, "sites": [["Rb", "2a", 0, 0, 0], ["Rb", "4g", 0, 0.3263, 0], ["Sr", "4h", 0, 0.166, 0.5], ["Np", "2d", 0, 0.5, 0.5], ["Te", "4i", 0.2663, 0, 0.7051], ["Te", "8j", 0.2202, 0.3477, 0.7039]]}}, "notes_on_the_results": {"notes": ["Through its 6 Te, Sr shares edges with 3 Sr and 3 Np. Through its 6 Te, Np shares edges with 6 Sr. That count leaves out Rb.", "Its gap is called direct or indirect in the zone of the magnetic cell, which is twice as large as the crystal's primitive cell and folds its bands. Spin–orbit coupling, which is left out, splits the 5f bands of neptunium, and may change the band gap markedly.", "Its bands and formation energy have no values with spin–orbit coupling, since the further runs for that didn't find the crystal's gap again, even without the coupling. In r²SCAN+rVV10 their gaps are 0.40 eV with it and 0.33 eV without it, on their own k-mesh.", "In r²SCAN+rVV10, a gap as narrow as this crystal's is often half the real one, or less."]}, "run_times": {"relaxation_and_ground_state": ["The learned potential PET-OMat, first guess at the structure, which DFT may not use (12 atoms): 10 s on 4 vCPUs (AMD EPYC).", "r²SCAN+rVV10 single point, 4 runs (12 atoms, spin-polarised): from 1.7 min (24 k-points, light settings) to 3.8 min (3×3×3 k-mesh, light settings) on 4 vCPUs (Intel Xeon), summing to 12 min.", "r²SCAN+rVV10 single point, 8 runs (spin-polarised): from 24 s (24 atoms, 12 k-points, light settings) to 2.9 min (12 atoms, 128 k-points) on 16 vCPUs, summing to 12 min.", "r²SCAN+rVV10 relaxation, 5 runs (spin-polarised): from 3.3 min (12 atoms, 100 k-points, 2 steps) to 14 min (24 atoms, 30 k-points, 7 steps) on 16 vCPUs (Intel Xeon), summing to 40 min.", "r²SCAN+rVV10 single point with band energies, 6 runs (24 atoms, spin-polarised): from 2.1 min (12 k-points, bands at 12 k-points) to 21 min (48 k-points, bands at 60 k-points) on 16 vCPUs (Intel Xeon), summing to 71 min.", "r²SCAN+rVV10+SOC single point with band energies (24 atoms, 12 k-points, bands at 12 k-points): 27 min on 16 vCPUs (Intel Xeon).", "Together these used 41 vCPU-hours."]}}